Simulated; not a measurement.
{"formula": "BaZn(SeO4)2", "space_group": "R-3", "property": "electric field gradients and quadrupole couplings", "method": {"name": "r²SCAN", "program": "dft", "known_error": "In our tests on 74 crystals, 83 quadrupole couplings of various elements lay typically 10% from the measured ones, and within 25% four times in five, though small ones can be far off."}, "notes": ["The gradients are for atoms at rest. Vzz is the tensor's principal value of largest size. A coupling is the size of eQVzz/h, for the isotope's tabulated quadrupole moment Q (Stone, IAEA, INDC(NDS)-0833, 2021). A site's number counts its element's sites in the structure's order.", "The remaining notes are on the crystal's structure and ground state.", "The gap in r²SCAN is typically 20 to 30% too narrow, by our tests."], "structure": {"cell": {"a": 5.031, "c": 22.607}, "sites": [["Ba", "3a", 0, 0, 0], ["Zn", "3b", 0, 0, 0.5], ["Se", "6c", 0, 0, 0.2415], ["O", "6c", 0, 0, 0.3146], ["O", "18f", 0.013, 0.3567, 0.8882]], "relaxed_in": "r²SCAN", "starting_structure": "a calculated one from the Alexandria database"}, "values": {"sites": {"Ba": {"Vzz_1e21_V_per_m2": 6.3, "asymmetry": 0.0, "isotope": "137Ba", "quadrupole_coupling_size_MHz": 36.0, "highest_NQR_line_MHz": 18.0}, "Zn": {"Vzz_1e21_V_per_m2": -0.64, "asymmetry": 0.0, "Vzz_axis": "along c", "isotope": "67Zn", "quadrupole_coupling_size_MHz": 1.89, "highest_NQR_line_MHz": 0.567}, "Se": {"Vzz_1e21_V_per_m2": -0.57, "asymmetry": 0.0}, "O1": {"Vzz_1e21_V_per_m2": 16.4, "asymmetry": 0.0, "isotope": "17O", "quadrupole_coupling_size_MHz": 10.1, "highest_NQR_line_MHz": 3.04}, "O2": {"Vzz_1e21_V_per_m2": 17.5, "asymmetry": 0.27, "isotope": "17O", "quadrupole_coupling_size_MHz": 10.8, "highest_NQR_line_MHz": 3.2}}}, "ground_state": {"method": "r²SCAN", "program": "dft", "energy_above_hull_meV_per_atom": 23, "magnetic_order": "none"}, "run_times": {"this_property": ["r²SCAN single point with electric field gradients (12 atoms, 256 k-points): 10 s on 4 vCPUs (AMD EPYC)."]}}